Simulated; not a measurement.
{"formula": "La2Fe2O7", "space_group": "Fd-3m", "property": "relaxed structure and formation energy", "method": {"name": "r²SCAN", "program": "dft", "known_error": "On oxides and halides in our tests, it missed measured formation enthalpies by 0.07 eV per atom and volumes by 1% on average. Its competing phases and elements may have used any of our builds. Put on one zero, their energies agreed within 0.13 meV per atom in nine of ten, but about one magnetic run in fifty ended in another state."}, "notes": ["A learned potential took the relaxation's first steps, and DFT finished it. No distortion of lower symmetry was looked for, except any that an order of spins or orbitals brings, so the crystal may be unstable against one.", "The hull is built from a list of measured and predicted phases of these elements, in the same method. Most of those were relaxed by a learned potential and then loosely by DFT, which in a few left the potential's cell as it was.", "In our tests the cohesive energies of 22 transition metals missed by 0.4 eV per atom on average, and a compound carries its elements' errors in proportion.", "The states at the Fermi level are averaged over about 0.1 eV.", "A label such as O1 counts that element's sites, in the structure's order.", "Our list of phases has no other structure of this formula, so none was compared.", "Without a U, r²SCAN can turn an insulating oxide or halide with moments into a metal.", "r²SCAN can give a metal moments that are too large, or that the real one lacks, and can choose the wrong order."], "caution": "Some of these results are doubtful; see the notes after them.", "values": {"formation_energy_eV_per_atom": -2.455, "energy_above_hull_meV_per_atom": 97, "cohesive_energy_eV_per_atom": 5.83, "band_gap_eV": 0.0, "states_at_fermi_level_per_eV_per_atom": 0.1, "unenhanced_sommerfeld_coefficient_mJ_per_K2_per_mol_of_atoms": 0.24, "density_g_per_cm3": 6.03, "volume_Å3_per_atom": 12.55, "magnetic_order": "antiferromagnetic", "kind_of_order_is_decided_in_this_method": true, "net_moment_μB_per_formula_unit": 0.0, "dimensions_of_bonding": 3, "is_polar": false, "nearest_neighbours_Å": {"Fe–O": 1.97, "La–O": 2.24}, "neighbours": {"La": "8 O (2 at 2.24 and 6 at 2.60 Å, the nearest two 180° apart)", "Fe": "6 O at 1.97 Å [FeO₆ octahedron, angles 87 to 93°]", "O1": "4 La at 2.24 Å", "O2": "2 Fe at 1.97 Å (136° apart) and 2 La at 2.60 Å"}, "shortest_distances_of_other_pairs_Å": {"La–La": 3.65, "La–Fe": 3.65, "Fe–Fe": 3.65}, "lowest_mixture_of_other_formulas": [{"formula": "La4Fe3O12", "space_group": "P-1", "share_of_atoms": 0.576, "formation_energy_eV_per_atom": -2.724, "structure_is_from": "our own calculations"}, {"formula": "LaFe2O6", "space_group": "P-31m", "share_of_atoms": 0.273, "formation_energy_eV_per_atom": -2.056, "structure_is_from": "our own calculations"}, {"formula": "LaFeO3", "space_group": "Pnma", "share_of_atoms": 0.151, "formation_energy_eV_per_atom": -2.79, "structure_is_from": "the Materials Project"}], "energy_above_that_mixture_meV_per_atom": 97}, "structure": {"origin_choice": 2, "cell": {"a": 10.337}, "sites": [["La", "16c", 0, 0, 0], ["Fe", "16d", 0.5, 0.5, 0.5], ["O", "8a", 0.125, 0.125, 0.125], ["O", "48f", 0.4287, 0.125, 0.125]], "relaxed_in": "r²SCAN", "before_relaxation": {"source": "a guess, made by putting other elements into another crystal's structure, and relaxing or resizing it with learned potentials", "space_group": "Fd-3m", "origin_choice": 2, "cell": {"a": 10.324}, "sites": [["La", "16c", 0, 0, 0], ["Fe", "16d", 0.5, 0.5, 0.5], ["O", "8a", 0.125, 0.125, 0.125], ["O", "48f", 0.4295, 0.125, 0.125]]}}, "notes_on_the_results": {"notes": ["In r²SCAN+U the crystal comes out ferromagnetic instead.", "Through its 8 O, La shares edges with 6 La and 6 Fe. Through its 6 O, Fe shares edges with 6 La, and corners with 6 Fe (Fe–O–Fe 136°).", "The formation energy is relative to double hcp La, ferromagnetic bcc Fe and O₂ molecules.", "The relaxed crystal is itself among the listed phases, one built by analogy with a form of Y₂Fe₂O₇.", "The Fe ions lie on a symmetry axis and, by a rough count from the net moment, may have their d level partly filled, and no run started from a Jahn–Teller distortion that alternates from ion to ion. So r²SCAN could have missed a gap that needs such a distortion, or an order of the orbitals or charges.", "In its magnetic order, a distortion strains the crystal by up to 1.5% and shifts atoms by up to 0.06 Å, which is averaged out in the structure that is given. Before that averaging, 3/4 of Fe has 6 O at 1.89 to 1.99 Å and 1/4 has 6 O (3 at 2.01 and 3 at 2.06 Å)."]}, "run_times": {"relaxation_and_ground_state": ["The learned potential PET-OMat, first guess at the structure, which DFT may not use (22 atoms): 10 s on 4 vCPUs (AMD EPYC).", "r²SCAN single point, 4 runs (22 atoms): from 10 s (5×5×5 k-mesh, light settings) to 17 s (128 k-points, spin-polarised, light settings) on 4 vCPUs (Intel Xeon), summing to 56 s.", "r²SCAN single point, 8 runs (spin-polarised): from 7 s (22 atoms, 7×7×7 k-mesh) to 55 s (44 atoms, 256 k-points) on 16 vCPUs, summing to 3.1 min.", "r²SCAN relaxation, 3 runs (spin-polarised): from 14 s (22 atoms, 5×5×5 k-mesh, 5 steps) to 46 s (44 atoms, 108 k-points, 10 steps) on 16 vCPUs, summing to 1.7 min.", "r²SCAN single point with band energies (44 atoms, 256 k-points, bands at 68 k-points, spin-polarised): 3.1 min on 16 vCPUs (Intel Xeon).", "Together these used 2.2 vCPU-hours."]}}